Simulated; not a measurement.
{"formula": "Pb2NiPaS5", "space_group": "Cmc2_1", "property": "effective masses", "method": {"name": "r²SCAN without spin–orbit coupling or phonons, as the bare bands' conductivity masses, averaged over each edge's carriers at 300 K", "program": "The DFT code and BoltzTraP2 26.3.1"}, "notes": ["A carrier's mass is the harmonic mean over directions.", "The distance to the next band is the least at one k-point, among the states within 0.1 eV of the edge.", "The masses are averaged over magnetic domains.", "The moments are held in their order, which a real crystal may have lost at 300 K. Another order, even of nearly the same energy, can halve or double a heavy mass.", "Values are capped at 50 mₑ. A heavier mass is only rough, and the interpolation's noise can make it far too light.", "In reality an actinide's 5f bands are much changed by spin–orbit coupling and by correlation, which are left out, so the figures for any edge that is made of them are only a rough guide.", "The remaining notes are on the crystal's structure and ground state.", "Few compounds of Pa have been made, so a missing competing phase is likelier than usual.", "r²SCAN's large moments can open a gap in a chalcogenide or pnictide of Fe, Co or Ni that is really a metal, as FeSe is, though a real gap may also be over twice as wide.", "r²SCAN can choose the wrong magnetic order, or give one to a crystal that really has none."], "caution": "Some of these results are doubtful; see the notes after them.", "values": {"electron_mass_mₑ": 6.7, "electron_masses_by_direction_mₑ": {"along c": 3.4, "along a": 6.8, "along b": "over 50"}, "electron_density_of_states_mass_mₑ": 5.4, "effective_density_of_conduction_states_at_300_K_per_cm3": 3.2e+20, "distance_to_the_next_conduction_band_of_its_spin_eV": 0.01, "hole_mass_mₑ": 6.4, "hole_masses_by_direction_mₑ": {"along a": 3.9, "along c": 7.2, "along b": 14}, "hole_density_of_states_mass_mₑ": 6.6, "effective_density_of_valence_states_at_300_K_per_cm3": 4.2e+20, "distance_to_the_next_valence_band_of_its_spin_eV": 0.01}, "structure": {"cell": {"a": 4.022, "b": 17.026, "c": 12.48}, "sites": [["Pb", "4a", 0, 0.0877, 0], ["Pb", "4a", 0, 0.1165, 0.3308], ["Ni", "4a", 0, 0.4363, 0.2314], ["Pa", "4a", 0, 0.1945, 0.65], ["S", "4a", 0, 0.0379, 0.6519], ["S", "4a", 0, 0.2977, 0.009], ["S", "4a", 0, 0.3075, 0.289], ["S", "4a", 0, 0.3505, 0.6636], ["S", "4a", 0, 0.5, 0.8903]], "relaxed_in": "r²SCAN", "starting_structure": "a calculated one from the Alexandria database"}, "ground_state": {"method": "r²SCAN", "program": "dft", "energy_above_hull_meV_per_atom": 20, "magnetic_order": "antiferromagnetic"}, "notes_on_the_results": {"notes": ["Electrons: 3.44 mₑ along c, 6.77 along a and 130 along b, with a harmonic mean of 6.73. Their density-of-states mass, with all bands and valleys, is 5.42 mₑ. At the edge's own wavevector, the next band of its spin lies 0.13 eV higher. Among the states within 0.1 eV of the edge, that vertical distance falls to about 0.01 eV.", "The gap of these bands, 0.46 eV, is well under HSE06's, 1.66, but HSE06 can overstate the gaps of such compounds, so either may be the nearer.", "The real crystal may be a metal, without these band edges.", "The magnetic cell is twice as large as the crystal's primitive cell. That folds the bands, so the next band can be the same one, brought from another wavevector.", "The remaining notes are on the crystal's structure and ground state.", "The ground state's band edges weren't searched for again with spin–orbit coupling, so its gap with that may be too wide."], "on_the_method": {"known_error": "We have no test on magnets or on bands as narrow as its electrons' and holes', whose masses depend strongly on the functional, and whose real carriers often hop as small polarons."}}, "run_times": {"this_property": ["r²SCAN single point with band energies, 8 runs (36 atoms, 90 k-points, spin-polarised): from 2.8 min (bands at 1 k-point) to 15 min (bands at 234 k-points) on 16 vCPUs, summing to 65 min.", "BoltzTraP2, band interpolation and Boltzmann transport (36 atoms, 24 bands, 504 irreducible k-points): 5 s on 4 vCPUs (AMD EPYC).", "Together these used 17 vCPU-hours."]}}